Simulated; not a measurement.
{"formula": "SrAuZn2In", "space_group": "I4mm", "property": "electric field gradients and quadrupole couplings", "method": {"name": "r²SCAN", "program": "dft", "known_error": "These runs use's own PAW data, which differ from the ground state's."}, "notes": ["The gradients are for atoms at rest. Vzz is the tensor's principal value of largest size. A coupling is the size of eQVzz/h, for the isotope's tabulated quadrupole moment Q (Stone, IAEA, INDC(NDS)-0833, 2021).", "Spin–orbit coupling is left out, which can move the gradients at and beside Au and In. In our tests it moved some heavy elements' by next to nothing, and Bi's in Bi₂Se₃ by over half."], "caution": "Some of these results are doubtful; see the notes after them.", "structure": {"cell": {"a": 4.542, "c": 11.024}, "sites": [["Sr", "2a", 0, 0, 0], ["Au", "2a", 0, 0, 0.3789], ["Zn", "4b", 0, 0.5, 0.2616], ["In", "2a", 0, 0, 0.6274]], "relaxed_in": "r²SCAN", "starting_structure": "a calculated one from the Open Quantum Materials Database"}, "values": {"sites": {"Sr": {"Vzz_1e21_V_per_m2": 2.54, "asymmetry": 0.0, "isotope": "87Sr", "quadrupole_coupling_size_MHz": 18.7, "highest_NQR_line_MHz": 3.12}, "Au": {"Vzz_1e21_V_per_m2": 0.03}, "Zn": {"Vzz_1e21_V_per_m2": 0.99, "asymmetry": 0.88, "isotope": "67Zn", "quadrupole_coupling_size_MHz": 2.91, "highest_NQR_line_MHz": 0.784}, "In": {"Vzz_1e21_V_per_m2": 2.4, "asymmetry": 0.0, "isotope": "115In", "quadrupole_coupling_size_MHz": 44.8, "highest_NQR_line_MHz": 7.46}}}, "ground_state": {"method": "r²SCAN", "program": "dft", "energy_above_hull_meV_per_atom": 68, "magnetic_order": "none"}, "notes_on_the_results": {"notes": ["At Au, a coarser mesh of k-points changes the gradient by 108%.", "By Löwdin's projections in the DFT code, Au's d orbitals hold 9.72 electrons, and dxy + dx²−y² − (dxz + dyz)/2 − dz² is 0.00, with z along the axis of Vzz. These counts move charge from anions to cations, so they compare only between sites with like neighbours, and to about 0.03 electron. A positive imbalance makes Vzz more positive, but uneven p orbitals, which aren't counted, often outweigh it.", "The gradient at Au is less sure than the known error says. Those of linear gold(I) were 11 to 38% too small, and those of square-planar gold(III) up to 1.9 mm/s off, most of all where the measured one is near zero.", "At Sr, Zn and In, a coarser mesh of k-points may change the gradient by up to a quarter, or by 0.04 × 10²¹ V/m² where it is small.", "At Au the asymmetry comes out as 0.00, with Vzz along c (towards a neighbouring In), and 197Au's coupling and highest NQR line as 0.462 and 0.231 MHz. Only Vzz is given as a value, and it shows only that the gradient is near zero, since in a metal so small a one may be mostly the k-mesh's noise.", "Where the asymmetry is near 1, Vzz's sign and axis say little."]}, "run_times": {"this_property": ["r²SCAN single point with electric field gradients (5 atoms, 3,888 k-points): 82 s on 4 vCPUs (Intel Xeon).", "r²SCAN single point with electric field gradients on a coarser k-mesh as a check (5 atoms, 1,600 k-points): 39 s on 4 vCPUs (Intel Xeon).", "r²SCAN single point (5 atoms, 864 k-points): 22 s on 4 vCPUs (Intel Xeon).", "Together these used 9.5 vCPU-minutes."]}}